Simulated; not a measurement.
{"formula": "HfTa3N6", "space_group": "P2_1/m", "property": "optical response and colour of a metal", "method": {"name": "r²SCAN", "program": "dft", "known_error": "In our tests on 21 metals, its reflectance near 633 nm missed the measured one by 4 percentage points in the median, but by 19 to 28 in copper, TiN and AuAl₂, and in an earlier test by 38 in VN."}, "notes": ["The spectrum is that of independent particles, without local fields or spin–orbit coupling. The free electrons' damping isn't calculated, but taken as 0.1 eV. The transitions between bands are smeared by 0.1 eV, and their lifetimes, which would smooth peaks and dips, are left out.", "A reflectance is a flat surface's at normal incidence, and the colour is that of its mirror reflection in daylight. They and ε are means over polarisations. The film is free-standing and has that mean ε, and the sunlight is AM1.5G. The sphere is far smaller than the wavelength, and a value for a range is a mean over photon energy. The dip is the lowest clear local minimum from 390 to 750 nm, and its place is only rough.", "The lowest plasmon is taken as the first energy at which ε₁ rises through zero with an ε₂ under 2, or under 5 if that zero is sharp. The strongest peak of energy loss can lie far higher. Over 8 eV ε₁ often grazes zero, so the plasmon can be many eV wide, and another zero could have counted. Its energy hasn't been tested against measurement."], "structure": {"cell": {"a": 8.54, "b": 3.076, "c": 8.709, "beta": 107.98}, "sites": [["Hf", "2e", 0.0503, 0.25, 0.1915], ["Ta", "2e", 0.1679, 0.25, 0.5817], ["Ta", "2e", 0.4325, 0.25, 0.326], ["Ta", "2e", 0.685, 0.25, 0.0159], ["N", "2e", 0.1241, 0.25, 0.9635], ["N", "2e", 0.3986, 0.25, 0.5633], ["N", "2e", 0.474, 0.25, 0.1098], ["N", "2e", 0.7342, 0.25, 0.7685], ["N", "2e", 0.8006, 0.25, 0.2555], ["N", "2e", 0.921, 0.25, 0.5921]], "relaxed_in": "r²SCAN", "starting_structure": "a calculated one from the Alexandria database"}, "values": {"unscreened_plasma_energy_of_free_electrons_eV": 1.92, "least_unscreened_plasma_energy_over_polarisations_eV": 1.33, "polarisation_of_plasmon_and_onset": "in the direction in which the crystal conducts best", "lowest_plasmon_eV": 16.2, "interband_onset_eV": null, "reflectance_percent": {"450 nm": 38, "550 nm": 32, "633 nm": 29, "650 nm": 28}, "permittivity_at_633_nm": {"ε1": 10, "ε2": 3.5}, "dip_in_reflectance": {"wavelength_nm": 710, "reflectance_percent": 25}, "interband_ε2": {"0.5 eV": 20, "0.75 eV": 13, "1 eV": 7.9, "1.25 eV": 7.6, "1.5 eV": 5.5, "2 eV": 3.6, "3 eV": 9.0, "5 eV": 9.2}, "colour_CIELAB": {"L*": 63, "a*": -1, "b*": -7, "C*": 7}, "sunlight_absorbed_by_an_opaque_piece_percent": 67, "daylight_through_a_10_nm_film_percent": 54, "width_of_hyperbolic_range_eV": 0.0, "absorption_of_a_small_sphere_in_water_um2_per_um3": {"400 to 700 nm": 6.3, "700 to 1350 nm": 6.6}, "mean_interband_ε2_from_800_to_2500_nm": 9.9}, "ground_state": {"method": "r²SCAN", "program": "dft", "energy_above_hull_meV_per_atom": 44, "magnetic_order": "none"}, "notes_on_the_results": {"notes": ["The free electrons' plasma energy is 1.92 eV (2.6 along b, 1.6 at 32° from a and 1.3 at 50° from c). The plasmon is given for light polarised in the direction in which the crystal conducts best. That polarisation's ε₁ first rises through zero at 0.96 eV, but with an ε₂ of 8.9 that is too damped to count as a plasmon. The lowest zero that is sharp, or has little loss, is the plasmon at 16.20 eV.", "Up to 8 eV, the mean ε₂ of the transitions between bands has a local peak of 9.6 at 4.8 eV. For light polarised in the direction in which the crystal conducts best, the ε₂ of the transitions between bands is already over 1 at 0.3 eV, the lowest energy that is looked at, so no onset is given. A clear window, in which it stays under 1 just above the plasmon, is looked for only where the plasmon lies under 5 eV.", "At 633 nm, depending on the polarisation, the reflectance runs from 26 to 33%, a contrast of 7 points.", "Between 0.5 and 5 eV, a small sphere of it in water absorbs with its most prominent peak at 1.28 eV, where its cross-section for each volume is 7.7 μm² per μm³ and ε is 3.5 + 5.3i for the polarisation that absorbs most. By 5 eV that cross-section has risen further, to 31. The sphere's plasmon needs ε₁ near −3.5 and a small ε₂.", "From 0.3 eV, the lowest energy that is looked at, to 0.95 eV, ε₁ is negative for one polarisation and positive for another. But to count as hyperbolic it has to be larger in size than ε₂ in both, and no such range is 0.05 eV wide. Within that stretch it comes nearest at 0.66 eV, where ε is −5.7 + 16i along b and 5.4 + 15i at 35° from c."]}, "run_times": {"this_property": ["r²SCAN single point with independent-particle optics (20 atoms, 280 k-points, 112 empty bands): 52 min on 16 vCPUs (AMD EPYC)."]}}